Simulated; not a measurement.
{"formula": "C4H4O2N2", "space_group": "P2_1/c", "property": "electric field gradients and quadrupole couplings", "method": {"name": "r²SCAN+rVV10", "program": "dft", "known_error": "In our tests on 74 crystals, 83 quadrupole couplings of various elements lay typically 10% from the measured ones, and within 25% four times in five, though small ones can be far off."}, "notes": ["The gradients are for atoms at rest. Vzz is the tensor's principal value of largest size. A coupling is the size of eQVzz/h, for the isotope's tabulated quadrupole moment Q (Stone, IAEA, INDC(NDS)-0833, 2021). A site's number counts its element's sites in the structure's order.", "Our tests had no ²H, and no ¹⁴N in a molecule. Where water or a CH₃, NH₃ or NH₄ group turns, a measured coupling is an average, and can be far smaller.", "The remaining notes are on the crystal's structure and ground state.", "In a crystal of molecules, the gap in r²SCAN+rVV10 was typically 35 to 45% narrower than by G₀W₀ in our tests."], "values": {"sites": {"C1": {"Vzz_1e21_V_per_m2": -3.04, "asymmetry": 0.19}, "C2": {"Vzz_1e21_V_per_m2": -2.98, "asymmetry": 0.16}, "H1": {"Vzz_1e21_V_per_m2": 2.53, "asymmetry": 0.1, "isotope": "2H", "quadrupole_coupling_size_MHz": 0.175, "highest_NQR_line_MHz": 0.135}, "H2": {"Vzz_1e21_V_per_m2": 2.57, "asymmetry": 0.09, "isotope": "2H", "quadrupole_coupling_size_MHz": 0.177, "highest_NQR_line_MHz": 0.137}, "O": {"Vzz_1e21_V_per_m2": 25.4, "asymmetry": 0.54, "isotope": "17O", "quadrupole_coupling_size_MHz": 15.7, "highest_NQR_line_MHz": 4.48}, "N": {"Vzz_1e21_V_per_m2": 3.45, "asymmetry": 0.22, "Vzz_axis": "towards a neighbouring O", "isotope": "14N", "quadrupole_coupling_size_MHz": 1.7, "highest_NQR_line_MHz": 1.37}}}, "structure": {"cell": {"a": 3.682, "b": 11.056, "c": 5.42, "beta": 92.35}, "sites": [["C", "4e", 0.0829, 0.1153, 0.4394], ["C", "4e", 0.13, 0.5461, 0.2177], ["H", "4e", 0.1637, 0.2073, 0.3974], ["H", "4e", 0.2469, 0.579, 0.392], ["O", "4e", 0.4181, 0.1349, 0.8052], ["N", "4e", 0.2154, 0.0697, 0.6582]], "relaxed_in": "r²SCAN+rVV10", "starting_structure": "a measured one from the Crystallography Open Database"}, "ground_state": {"method": "r²SCAN+rVV10", "program": "dft", "energy_above_hull_meV_per_atom": 534, "magnetic_order": "none"}, "notes_on_the_results": {"notes": ["By Löwdin's projections, N's p orbital along the axis of Vzz holds 1.03 electrons, and the two across it 1.26 each on average. These counts move charge from anions to cations, so they compare only between sites with like neighbours, and to about 0.03 electron. In our tests such counts followed large changes of a gradient, but not always those of about 10%.", "The remaining notes are on the crystal's structure and ground state.", "Another structure of this formula, a measured one (COD 2233232) in space group Pna2_1, made of separate C₄H₄O₂N₂ molecules whose atoms are bonded differently, lies 386 meV per atom below the crystal."]}, "run_times": {"this_property": ["r²SCAN+rVV10 single point with electric field gradients (24 atoms, 180 k-points): 7 s on 16 vCPUs (AMD EPYC).", "r²SCAN+rVV10 single point (24 atoms, 180 k-points): 9 s on 16 vCPUs (AMD EPYC).", "Together these used 4.3 vCPU-minutes."]}}